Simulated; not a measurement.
{"film": "amorphous Ga–Zn oxide (Ga:Zn = 2:1)", "defect": "an oxygen vacancy", "method": "Plane-wave PAW DFT in VASP 6.6.1, with the potentials In_d, Ga_d_GW, Zn, O and H, at 450 eV, in a periodic amorphous cell of about 72 metal atoms, made self-consistent at the one k-point (¼, ¼, ¼). Each run begins with a rough one in PBEsol, which in a charged cell gives a BRMIX warning, as it starts from neutral atoms. Every run is a single point at a structure that r²SCAN relaxed in our DFT code, in a cell that a learned potential had quenched. A defect's structure is a minimum from a search about one site. It needn't be the lowest there, nor its charge the stable one. The cell has one defect for about 100 O, and a uniform background cancels any charge. Its O are matched to the perfect film's by the least movement, which also names any vacant site, and a distance from the defect is from the nearest of that site and its H. r²SCAN and LAK are meta-GGAs, and HSE06 is a screened hybrid. A quadrupole coupling, as NMR sees it, is C_Q = eQV_zz/h, where V_zz is the largest principal value in size of the electric field gradient at the nucleus, with the atoms at rest and no spin. η is that tensor's asymmetry, from 0 to 1, and near 1 the sign of C_Q means little. Q is 2.85783 for ²H, −25.58 for ¹⁷O, 772 for ¹¹⁵In, 107 for ⁷¹Ga and 122 for ⁶⁷Zn, in mb (Pyykkö, Mol. Phys. 116, 1328, 2018), the last good to 8%. The cores are frozen, so their polarisation is left out. The atoms described are any H, any hydroxyl's O, the nearest metal to any H on metal and, where electrons are trapped, the nearby metal or pair of metals whose spheres gain most s electrons in r²SCAN. Beside an H, those must also match the metals that hold the electrons in our DFT code. If that leaves no O or no metal, the most changed one is added, which is that within 4 Å whose 1s level the defect moves most, up or down. In, Ga and Zn count as bonded to O within 2.65, 2.35 and 2.5 Å, and to H within 2.45, 2.2 and 2.25, and H to O within 1.3.", "film's_making": "The film is modelled by 8 cubic, periodic and stoichiometric cells of 168 atoms, with no surface and no hydrogen of their own. A learned potential cooled each from a melt, at 10 K/ps from 1,900 to 700 K, at no pressure. r²SCAN relaxed the cells to zero pressure, though a cube keeps a shear stress of about 1 GPa, and aged them: it put a vacancy (neutral, and +2) or a proton at each O, or a hydride beside each metal atom, relaxed, undid that and relaxed again, and kept any form that was over 0.04 eV lower with no O–O or metal–metal bond. A wider search can still find lower ones. A sputtered or ALD film isn't made so, and its structure may differ.", "known_errors": "Against PySCF's r²SCAN with all electrons in 11 small molecules, the gradients at In, Ga and Zn were on average 10 to 12% too small with the usual potentials, and 2 to 4% with semicore ones, which free the next s and p shells. With either they were about 4% too small at O, and 3% too large at H. In four cells of amorphous InGaZnO₄, semicore potentials raised In's by 10%, Ga's by 9% and Zn's by 4%. No value here is corrected for that. In five defects' cells with the usual potentials, a cutoff of 600 eV or four k-points moved an element's in r²SCAN by under 1% on average. No larger cell was tried, and no second code has repeated a film.", "lab_check": "Against seven measured couplings of Zn, Ga and O in crystalline oxides and hydroxides, r²SCAN's median miss was 20%, which misses our bar of 15%, LAK's 20% and HSE06's 18%. r²SCAN's were 20 to 26% too small at three Ga, 43% at the one Zn, and up to 17% too large at three O. With semicore potentials, which we tried afterwards, its median miss was 18%. We found none at In or H, or in a film.", "series": "Quadrupole couplings: oxygen vacancies in amorphous Ga–Zn oxide (Ga:Zn = 2:1)", "cell": {"name": "cell 2, site 149", "atoms_with_no_defect": "Ga48 Zn24 O96", "side_Å": 12.77, "film's_density_g/cm³": 5.08}, "charge": "+2", "metals_about_the_vacant_site_in_the_perfect_film": "Ga3", "atoms_within_4_Å_of_the_defect_or_described_below,_by_their_numbers_in_this_cell,_xyz_in_Å": "the vacant site: 0.00 0.00 0.00; Ga 45: 1.84 -0.93 1.21; O 108: -2.28 -0.90 -0.18; O 102: 0.26 -1.44 2.00; Ga 15: -1.26 -1.93 1.01; O 95: 1.82 -1.75 -0.46; Ga 7: -1.07 2.33 0.63; O 90: -0.05 2.50 -0.92; O 140: -0.28 1.65 2.10; O 142: 2.37 0.78 1.31; Ga 25: 1.70 -0.94 -2.05; O 115: 0.02 -0.96 -2.77; Zn 62: -1.97 -0.91 -2.07; O 144: -0.86 -3.12 -0.39; O 85: -2.77 1.70 0.30; Ga 40: 1.63 2.34 -1.74; O 73: 2.45 0.71 -2.18; Zn 64: -0.79 -0.02 3.27; Ga 33: -3.33 0.08 1.02; O 113: -2.39 -0.95 2.37; Zn 49: 0.94 -3.46 -0.64", "about_this_form": ["The film doesn't go back once this defect is undone, so its changes include a lasting rearrangement."], "nuclei": [{"nucleus": "¹⁷O of atom 102", "is": "the most changed O within 4 Å", "neighbours_(and_how_many_O_each_metal_has)": "Ga at 1.84 Å (4 O), Ga at 1.87 Å (5 O), Zn at 2.08 Å (4 O), Zn at 2.17 Å (5 O)", "from_the_defect_Å": 2.47, "in_the_perfect_film": "Ga at 1.84 Å (4 O), Ga at 1.94 Å (5 O), Zn at 2.03 Å (5 O), Zn at 2.15 Å (5 O)", "moved_from_there_Å": 0.19, "in_the_perfect_film_in_r²SCAN": {"C_Q_MHz": 2.83, "η": 0.28}, "C_Q_MHz": {"r²SCAN": 3.19, "LAK": 3.06, "HSE06": 3.32}, "η": {"r²SCAN": 0.27, "LAK": 0.24, "HSE06": 0.32}}, {"nucleus": "⁶⁷Zn of atom 64", "is": "the most changed metal within 4 Å", "neighbours": "O at 1.96, 2.00, 2.06, 2.11 and 2.17 Å; nearest metal Ga at 2.75 Å", "from_the_defect_Å": 3.37, "in_the_perfect_film": "O at 1.93, 2.00, 2.11, 2.13 and 2.15 Å; nearest metal Zn at 2.78 Å", "moved_from_there_Å": 0.62, "in_the_perfect_film_in_r²SCAN": {"C_Q_MHz": 26.1, "η": 0.32}, "C_Q_MHz": {"r²SCAN": 24.9, "LAK": 25.4, "HSE06": 24.8}, "η": {"r²SCAN": 0.45, "LAK": 0.45, "HSE06": 0.5}}], "other_atoms_within_4_Å": {"columns": "the atom (and its neighbours), its distance from the defect in Å, C_Q in MHz in the perfect film in r²SCAN, the same here in r²SCAN, LAK and HSE06, and η here in r²SCAN", "rows": ["Ga 45 (4 O) 2.39 -14.4 -18.3 -18.3 -19.3 0.27", "O 108 (Ga2Zn) 2.46 4.95 4.89 4.51 5.11 0.21", "Ga 15 (5 O) 2.52 18.6 24.9 24.8 25.6 0.26", "O 95 (Ga2Zn) 2.56 4.60 5.29 4.88 5.49 0.32", "Ga 7 (4 O) 2.64 15.6 22.1 22.1 22.9 0.38", "O 90 (Ga2Zn) 2.66 5.31 -5.52 -5.11 -5.77 1.00", "O 140 (Ga2Zn) 2.68 -5.07 5.60 5.32 5.74 0.71", "O 142 (Ga2) 2.82 5.55 -5.18 -4.88 -5.39 0.84", "Ga 25 (4 O) 2.83 25.3 20.6 20.6 21.4 0.33", "O 115 (Ga2Zn) 2.93 5.35 5.62 5.20 5.86 0.08", "Zn 62 (4 O) 3.00 -17.3 -18.5 -18.7 -19.2 0.30", "O 144 (Ga2Zn) 3.26 4.90 3.23 3.03 3.34 0.42", "O 85 (Ga2Zn) 3.26 5.28 4.23 4.04 4.33 0.79", "Ga 40 (4 O) 3.34 16.1 17.8 17.7 18.4 0.70", "O 73 (Ga2Zn) 3.36 4.82 5.04 4.81 5.17 0.26", "Ga 33 (4 O, was 5 O) 3.48 11.0 19.4 19.4 20.0 0.13", "O 113 (Ga2Zn2) 3.50 -2.93 -3.15 -2.95 -3.25 0.28", "Zn 49 (4 O) 3.64 25.5 27.9 28.2 28.3 0.46"]}, "run_times": ["r²SCAN ground state, with core levels and field gradients, in VASP, 2 runs (167 to 168 atoms): 451 to 509 s each on 16 vCPUs (Intel Xeon).", "LAK ground state, with core levels and field gradients, in VASP (167 atoms): 628 s on 16 vCPUs (AMD EPYC).", "HSE06 ground state, with core levels and field gradients, in VASP (167 atoms): 3,374 s on 16 vCPUs (AMD EPYC)."]}